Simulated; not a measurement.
{"formula": "Ti6FeSb2", "space_group": "P-62m", "property": "orbital make-up of the electronic states", "method": {"name": "r²SCAN, with Löwdin's projections of the states", "program": "our DFT code", "known_error": "In our tests on 61 crystals, our DFT code and VASP agreed within 0.05 eV on a centre and 1 point on a share nine times in ten, but another choice of orbitals often changes a share by 10 to 60% of itself, and typically moves a centre by 0.1 eV, or by 0.3 for an early metal's d and 0.7 for a metal's p."}, "notes": ["Our DFT code projects the states on free atoms' orbitals, made orthogonal by Löwdin's method, and our own script averages over energy, so counts and shares are approximate.", "A shell's centre is the mean energy of the middle 80% of its filled states, over all its element's atoms, and its marks are the means around their 10% and 90% points. Its count includes its share of the bonds, so a formally empty shell has one too.", "Energies are from the Fermi level, and states are counted down to −12 eV, or −17 for Ti 3d, Sb 5s and Sb 5p. A shell may have gaps between its marks, so its centre is a mean and needn't be a level. Weight in a distant band can pull a mark far out, and the centre too.", "Densities of states are of both spins, and are converged to about 5%, except beside narrow peaks and in dips. Those at the Fermi level are averaged over about 0.1 eV, so beside a steep edge they take in its tail.", "The rest of the states lies in shells that aren't named, such as most elements' outer s, or in no orbital, as between the atoms. Most metals' empty p shells aren't projected on, so their neighbours' counts and shares take in part of that weight.", "These states are calculated without spin–orbit coupling, which would split Sb 5p.", "The remaining notes are on the crystal's structure and ground state.", "r²SCAN puts the magnetic metals Cr, Fe and Co too low in energy beside many of their compounds, so one that has been made can seem unstable, most of all where that element is among its competing phases.", "r²SCAN can give a metal moments that are too large, or that the real one lacks, and can choose the wrong order."], "structure": {"cell": {"a": 7.314, "c": 3.382}, "sites": [["Ti", "3f", 0.3888, 0, 0], ["Ti", "3g", 0.7598, 0, 0.5], ["Fe", "1a", 0, 0, 0], ["Sb", "2d", "1/3", "2/3", 0.5]], "relaxed_in": "r²SCAN", "starting_structure": "a calculated one from the Alexandria database"}, "values": {"filled_shells": {"Ti 3d": {"electrons_per_atom": 3.0, "centre_eV": -1.44, "lower_mark_eV": -3.8, "upper_mark_eV": -0.2}, "Fe 3d": {"electrons_per_atom": 6.9, "centre_eV": -2.2, "lower_mark_eV": -3.0, "upper_mark_eV": -0.8}, "Sb 5s": {"electrons_per_atom": 1.5, "centre_eV": -10.46, "lower_mark_eV": -11.5, "upper_mark_eV": -7.2}, "Sb 5p": {"electrons_per_atom": 3.8, "centre_eV": -3.87, "lower_mark_eV": -5.6, "upper_mark_eV": -1.6}}, "states_at_the_fermi_level_per_eV_per_atom": 0.84, "mean_states_per_eV_per_atom_in_ranges_from_the_fermi_level": {"−1.5 to 0 eV": 1.04, "−0.3 to 0 eV": 1.13, "0 to 0.3 eV": 0.75, "0 to 1.5 eV": 1.05}, "shares_at_the_fermi_level_percent": {"Ti 3d": 80, "Fe 3d": 11, "Sb 5p": 1, "the rest": 7}, "states_at_the_fermi_level_per_eV_per_atom_of_its_element": {"Ti 3d": 1.01, "Fe 3d": 0.86, "Sb 5s": 0.003, "Sb 5p": 0.056}}, "ground_state": {"method": "r²SCAN", "program": "our DFT code", "energy_above_hull_meV_per_atom": 42, "magnetic_order": "ferromagnetic"}, "notes_on_the_results": {"notes": ["Within 1.5 eV of the Fermi level the density of states, per eV and atom and averaged over about 0.1 eV, is highest (1.60) at +1.40 eV. Within 1.5 eV of the Fermi level it is lowest (0.67) at −1.40 eV."]}, "run_times": {"this_property": ["Our DFT code, r²SCAN single point with density of states (9 atoms, 396 k-points, 2,299-point k-mesh for the density of states, spin-polarised): 60 s on 16 vCPUs (AMD EPYC)."]}}